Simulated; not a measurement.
{"material": "amorphous Ge₆Se₇₄Te₂₀", "nominal_atomic_percent": {"Ge": 6.0, "Se": 74.0, "Te": 20.0}, "how_its_cells_were_made": "A learned potential (a NEP) cooled 6 melts of about 100 atoms (starting temperature 1200 K) at 0.7 K/ps, under 0.3 GPa, and another, PET-MAD, annealed them. VASP, in r²SCAN+rVV10 without spin, then relaxed each glass's atoms and volume at 0 K. The melts were cooled under a load, which was chosen to bring six trial glasses near their measured densities. So fast a quench leaves more disorder than a real glass has, and the composition may really crystallise or unmix.", "cell": "Number 3 of 6. One cell's values scatter about the glass's.", "atoms_in_the_cell": {"Ge": 6, "Se": 74, "Te": 20}, "structure": {"method": "A learned potential's quench, last relaxed in r²SCAN+rVV10 by our DFT code.", "cubic_cell_side_angstrom": 14.646, "positions_angstrom": {"Ge": [[14.04, 7.85, 4.74], [12.65, 6.73, 14.26], [14.45, 0.87, 3.84], [13.67, 14.28, 8.37], [11.65, 7.33, 2.85], [0.01, 9.0, 7.91]], "Se": [[6.49, 8.0, 12.28], [13.97, 13.47, 5.04], [13.56, 14.56, 11.96], [5.68, 0.32, 10.93], [13.66, 12.88, 10.32], [4.7, 13.44, 8.61], [11.46, 4.22, 7.48], [8.62, 13.92, 4.93], [11.4, 10.21, 8.9], [5.35, 11.6, 6.08], [7.68, 9.33, 8.57], [1.04, 2.82, 0.69], [5.82, 1.67, 12.94], [10.07, 9.34, 11.73], [11.03, 4.65, 9.75], [1.42, 7.22, 10.8], [1.17, 9.21, 4.06], [3.55, 5.65, 3.49], [13.15, 10.82, 7.44], [4.61, 8.37, 9.23], [5.77, 8.33, 1.28], [2.41, 10.83, 9.97], [14.29, 6.9, 6.88], [5.52, 2.62, 9.15], [3.89, 4.18, 5.3], [4.29, 4.24, 1.65], [6.43, 13.8, 2.13], [11.46, 8.44, 0.77], [0.23, 10.89, 13.19], [7.07, 11.15, 9.87], [10.26, 11.95, 0.2], [2.17, 1.3, 4.07], [11.9, 6.74, 12.05], [3.65, 1.34, 13.76], [0.82, 13.61, 6.92], [5.55, 12.96, 12.31], [13.85, 0.75, 1.59], [2.72, 4.49, 14.63], [11.74, 14.12, 6.92], [1.96, 2.97, 5.79], [0.55, 5.05, 10.56], [11.93, 9.0, 4.53], [6.39, 1.47, 2.62], [3.67, 7.56, 0.67], [13.42, 2.89, 4.58], [8.98, 10.86, 1.7], [12.15, 4.57, 0.56], [7.96, 2.62, 6.2], [6.55, 9.56, 14.03], [7.27, 3.92, 4.42], [8.21, 6.54, 1.9], [5.63, 6.27, 9.45], [13.66, 6.12, 3.2], [2.74, 9.76, 1.03], [8.78, 2.92, 12.11], [13.93, 1.93, 9.01], [7.82, 9.31, 4.68], [0.34, 7.21, 14.41], [2.61, 13.14, 9.57], [14.3, 8.63, 10.22], [10.69, 1.53, 12.07], [10.0, 5.69, 3.17], [8.57, 6.42, 7.14], [8.84, 13.75, 14.1], [9.74, 14.02, 11.95], [11.89, 13.05, 2.79], [2.09, 9.88, 6.98], [3.49, 8.02, 7.12], [10.91, 6.31, 6.6], [6.15, 10.76, 3.98], [0.97, 12.07, 2.18], [8.49, 10.99, 11.88], [8.45, 5.4, 14.52], [10.03, 14.22, 8.63]], "Te": [[3.94, 13.11, 2.35], [10.36, 1.39, 1.83], [9.58, 10.16, 7.03], [13.86, 3.44, 13.7], [5.88, 1.31, 7.05], [2.62, 3.79, 9.53], [0.26, 9.39, 1.36], [8.01, 2.62, 0.99], [8.57, 3.8, 9.73], [3.18, 13.46, 13.1], [6.89, 6.45, 5.25], [8.97, 6.98, 12.27], [0.1, 13.14, 0.04], [0.81, 1.46, 11.03], [4.34, 5.06, 11.29], [8.09, 13.13, 7.27], [10.17, 11.92, 4.02], [3.72, 13.5, 5.11], [11.0, 2.09, 4.43], [2.64, 10.37, 12.56]]}}, "density": {"method": "The volume that VASP's r²SCAN+rVV10 gave after the learned potential's quench.", "known_error": "It was about 4% under the measured density in 32 chalcogenide glasses and films.", "g_per_cm3": 4.67}, "thermal_conductivity": {"method": "Calculated by the harmonic theory of Allen and Feldman, in r²SCAN+rVV10 without spin, by our plane-wave PAW DFT code. That relaxed the cell's atoms again at its volume, to 0.003 eV/Å, and found its force constants by perturbation theory, at 300 eV and Γ. They were interpolated to 4×4×4 wavevectors. The long-ranged forces of the Born charges are left out in this cell, where the filled and empty levels at that k-point, which may be a defect's, lie within 0.5 eV, and the levels there are smeared by 0.05 eV. A mode's diffusivity sums its couplings to the others by the heat flux, and we gave that sum's delta function a Gaussian's standard deviation of 0.32 meV, which is four spacings of the lower half of the modes. The modes have Bose–Einstein statistics, and the structure is frozen at every temperature. Anharmonicity, the long free paths of sound waves, any electrons' heat and a film's interfaces are left out.", "known_error": "It usually reads low, and it failed its check on changes. For about 35 chalcogenide glasses and films at room temperature, it gave a median of about 0.75 of the measured value, and 0.6 to 1.15 for eight in ten. Most bulk selenides read about 0.7, as did Ge₂Sb₂Te₅, the best-measured film, while one laboratory's films and two Te-rich glasses mostly read high. It followed the changes among bulk Ge–Ga–Se glasses, but among like tellurides it did worse than assuming none. Other temperatures are unchecked, and many such glasses soften or crystallise below 600 K.", "cautions": ["Some of these results are doubtful; see the notes after them."], "at_300_k_w_per_m_k": 0.142, "along_x_y_and_z_at_300_k_w_per_m_k": [0.142, 0.13, 0.153], "by_temperature_w_per_m_k": {"100 K": 0.133, "150 K": 0.138, "200 K": 0.14, "250 K": 0.141, "300 K": 0.142, "400 K": 0.142, "500 K": 0.143, "600 K": 0.143}, "notes_on_the_results": {"cautions": ["In this cell, some interpolated modes away from Γ are imaginary, and are left out."]}}, "run_times": ["r²SCAN+rVV10 relaxation, perturbation theory and Allen–Feldman sums in our DFT code (100 atoms): 1,251 s on 16 vCPUs (AMD EPYC)."]}